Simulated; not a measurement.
{"formula": "Mg4Ga5Al2", "space_group": "P2/m", "property": "optical response and colour of a metal", "method": {"name": "r²SCAN", "program": "dft", "known_error": "In our tests on 21 metals, its reflectance near 633 nm missed the measured one by 4 percentage points in the median, but by 19 to 28 in copper, TiN and AuAl₂, and in an earlier test by 38 in VN."}, "notes": ["The spectrum is that of independent particles, without local fields or spin–orbit coupling. The free electrons' damping isn't calculated, but taken as 0.1 eV. The transitions between bands are smeared by 0.1 eV, and their lifetimes, which would smooth peaks and dips, are left out.", "A reflectance is a flat surface's at normal incidence, and the colour is that of its mirror reflection in daylight. They and ε are means over polarisations. The film is free-standing and has that mean ε, and the sunlight is AM1.5G. The sphere is far smaller than the wavelength, and a value for a range is a mean over photon energy. The dip is the lowest clear local minimum from 390 to 750 nm, and its place is only rough.", "The lowest plasmon is taken as the first energy at which ε₁ rises through zero with an ε₂ under 2, or under 5 if that zero is sharp. The strongest peak of energy loss can lie far higher. Over 8 eV ε₁ often grazes zero, so the plasmon can be many eV wide, and another zero could have counted. Its energy hasn't been tested against measurement."], "structure": {"cell": {"a": 7.162, "b": 3.015, "c": 9.332, "beta": 94.7}, "sites": [["Mg", "2m", 0.2074, 0, 0.5607], ["Mg", "2m", 0.3289, 0, 0.1005], ["Ga", "1b", 0, 0.5, 0], ["Ga", "2n", 0.0687, 0.5, 0.2923], ["Ga", "2n", 0.3069, 0.5, 0.8329], ["Al", "2n", 0.4387, 0.5, 0.3628]], "relaxed_in": "r²SCAN", "starting_structure": "a calculated one from the Alexandria database"}, "values": {"unscreened_plasma_energy_of_free_electrons_eV": 7.94, "least_unscreened_plasma_energy_over_polarisations_eV": 7.43, "polarisation_of_plasmon_and_onset": "in the direction in which the crystal conducts best", "lowest_plasmon_eV": 13.65, "interband_onset_eV": null, "reflectance_percent": {"450 nm": 78, "550 nm": 85, "633 nm": 87, "650 nm": 87}, "permittivity_at_633_nm": {"ε1": -36, "ε2": 19}, "dip_in_reflectance": {"wavelength_nm": 440, "reflectance_percent": 77}, "interband_ε2": {"0.5 eV": 184, "0.75 eV": 92, "1 eV": 62, "1.25 eV": 45, "1.5 eV": 36, "2 eV": 17, "3 eV": 10, "5 eV": 2.1}, "plasmonic_quality_−ε1/ε2_at_633_nm": 1.9, "colour_CIELAB": {"L*": 94, "a*": -1, "b*": 5, "C*": 5}, "sunlight_absorbed_by_an_opaque_piece_percent": 14, "daylight_through_a_10_nm_film_percent": 15, "width_of_hyperbolic_range_eV": 0.0, "absorption_of_a_small_sphere_in_water_um2_per_um3": {"400 to 700 nm": 7.2, "700 to 1350 nm": 1.2}, "mean_interband_ε2_from_800_to_2500_nm": 73}, "ground_state": {"method": "r²SCAN", "program": "dft", "energy_above_hull_meV_per_atom": 78, "magnetic_order": "none"}, "notes_on_the_results": {"notes": ["The free electrons' plasma energy is 7.94 eV (8.5 along b, 7.9 nearly perpendicular to the bc plane and 7.4 at 9° from c). The plasmon is given for light polarised in the direction in which the crystal conducts best. With the transitions between bands, the lowest plasmon lies at 13.65 eV, where that polarisation's ε₁ rises through zero and ε₂, with the free electrons' part, is 0.10.", "For light polarised in the direction in which the crystal conducts best, the ε₂ of the transitions between bands is already over 1 at 0.3 eV, the lowest energy that is looked at, so no onset is given. A clear window, in which it stays under 1 just above the plasmon, is looked for only where the plasmon lies under 5 eV.", "At 633 nm, depending on the polarisation, the reflectance runs from 84 to 91%, a contrast of 7 points.", "The absorption of a small sphere of it in water has no strong, clear peak between 0.5 and 5 eV, but rises to 59 μm² per μm³ by 5 eV. The sphere's plasmon needs ε₁ near −3.5 and a small ε₂."]}, "run_times": {"this_property": ["r²SCAN single point with independent-particle optics (11 atoms, 280 k-points, 140-point k-mesh for the optics, 118 bands, k·p interpolation between the k-points): 27 s on 16 vCPUs (AMD EPYC)."]}}